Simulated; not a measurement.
{"material": "amorphous Si₈₁Al₁₉ oxynitride with 70% N", "family": "silicate glasses and oxynitrides", "design": {"base": "Si", "second": "Al", "second_percent": 19, "third": null, "third_percent": 0, "fourth": null, "fourth_percent": 0, "nitrogen": 70}, "nominal_atomic_percent": {"Al": 7.88, "N": 40.97, "O": 17.56, "Si": 33.59}, "method": "One cell of this glass, which learned potentials quenched from the melt and DFT then relaxed. One cell's values scatter about the glass's. Springs kept the hot anions from pairing. So fast a quench leaves more disorder than a real glass has, and the composition may really crystallise or unmix. VASP then calculated the cells in r²SCAN+rVV10 at one k-point, without spin. A cell counts as relaxed if no force is over 0.15 eV/Å. A learned potential proposes how the ions follow a strain or a field, and directions in which it slides are pinned. That can leave one cell's modulus a fifth too high. The moduli are Voigt's averages, an upper bound. Neighbours are counted within 1.32 times the cation's usual distance to its three nearest anions, and their means are over the cations. The mean bond length averages each kind of bond's median. The formation energy is from the elements' crystals and molecules, whose runs had their own cutoff and k-meshes, with no correction. The electrons' responses are plain r²SCAN's. The spectrum is of independent electrons on a finer mesh, with the empty bands raised by HSE06's shift. Tauc's line is fitted where α is 30,000 to 200,000 per cm, and no gap is given where it ends well below the cells' lowest transitions. The index is at 633 nm, from ε∞ in a finite field, with that spectrum's dispersion.", "check_against_measurements": {"summary": "Against measurements on dense films and bulk glasses of oxides and oxynitrides, this method's mean error, and its root-mean-square error in a change, were: density 1% low and 5% (45 cases); Young's modulus 18% low and 21% (29 cases); index 1% high and 3% (34 cases); dielectric constant κ 3% low and 37% (76 cases); Tauc gap 13% low and 23% (31 cases, and 1 with no value). Over amorphous materials of all sorts, they were 1% high and 2% for 50 bond lengths, and 1% high and 13% for 53 coordination numbers. No formation energy or thermal conductivity was compared.", "properties": {"density": {"bar": "met", "least_change_taken_as_resolved": "12%"}, "Young's modulus": {"bar": "missed, with an error in a change of 21% (23% among films), against a bar of 11% and 64% for predicting no change", "least_change_taken_as_resolved": "26%"}, "refractive index": {"bar": "missed, with an error in a change of 4.1% among films, against a bar of 3.5% and 19% for predicting no change", "least_change_taken_as_resolved": "7%"}, "dielectric constant κ": {"bar": "missed, with an error in a change of 37% (45% among films), against a bar of 15% and 90% for predicting no change", "least_change_taken_as_resolved": "45%"}, "Tauc gap": {"bar": "missed, with an error in a change of 23%, against a bar of 9% and 39% for predicting no change", "least_change_taken_as_resolved": "26%"}, "mean bond length": {"bar": "missed, with an error in a change of 2.7% among films, against a bar of 2% and 22% for predicting no change", "least_change_taken_as_resolved": "4%"}, "mean coordination number": {"bar": "missed, with an error in a change of 13% (15% among films), against a bar of 10% and 69% for predicting no change", "least_change_taken_as_resolved": "17%"}}}, "atoms_in_the_cell": {"Al": 8, "N": 40, "O": 18, "Si": 33}, "density_g_per_cm3": 3.08, "youngs_modulus_gpa": 229.988, "mean_coordination": 4.073, "mean_bond_length_angstrom": 1.744, "formation_energy_ev_per_atom": -1.662, "static_dielectric_constant": 8.31, "refractive_index": 1.929, "tauc_gap_ev": 4.979, "bulk_modulus_gpa": 162.454, "shear_modulus_gpa": 90.973, "electronic_dielectric_constant": 3.632, "hse06_gap_between_levels_at_gamma_ev": 4.357, "failures": [], "structure_from_the_learned_potential": {"cubic_cell_side_angstrom": 10.236, "positions_angstrom": {"Al": [[5.195, 3.922, 2.671], [2.481, 9.436, 5.344], [4.662, 5.442, 8.453], [6.817, 9.591, 8.885], [7.959, 4.536, 8.314], [2.307, 7.456, 8.193], [1.024, 1.927, 1.574], [6.021, 3.254, 9.999]], "N": [[4.518, 5.64, 2.227], [8.194, 0.207, 10.076], [2.253, 7.442, 1.726], [4.904, 9.363, 8.36], [2.344, 1.04, 5.199], [0.733, 0.087, 1.113], [2.34, 8.847, 9.481], [0.999, 5.563, 3.486], [9.909, 0.763, 4.058], [7.488, 2.694, 8.488], [9.249, 8.822, 5.355], [4.45, 0.586, 3.255], [1.617, 8.754, 6.916], [6.209, 5.054, 9.51], [4.297, 9.268, 5.553], [1.397, 8.577, 4.04], [0.952, 6.387, 8.686], [5.294, 8.07, 3.305], [5.286, 2.631, 1.375], [6.886, 7.716, 8.938], [4.059, 0.494, 0.363], [3.884, 6.94, 7.322], [4.251, 3.186, 4.17], [7.116, 7.27, 1.312], [3.442, 5.582, 9.866], [10.046, 8.204, 0.123], [5.863, 5.234, 4.621], [9.116, 8.878, 2.48], [9.951, 3.304, 2.139], [7.529, 1.903, 3.075], [7.817, 7.038, 3.961], [6.546, 7.99, 6.301], [3.305, 6.575, 4.503], [4.607, 7.938, 0.556], [1.398, 5.507, 6.148], [6.971, 9.907, 4.436], [2.291, 1.193, 8.471], [2.234, 2.715, 0.273], [9.117, 7.636, 7.658], [1.724, 3.927, 8.435]], "O": [[8.217, 1.817, 5.792], [8.962, 4.851, 4.864], [7.374, 4.481, 2.739], [7.212, 5.603, 7.137], [0.64, 3.207, 5.063], [10.19, 10.135, 7.924], [10.001, 2.196, 9.514], [1.987, 2.073, 3.063], [4.576, 2.803, 8.995], [4.093, 4.626, 6.602], [8.62, 5.86, 9.615], [9.3, 6.05, 1.894], [9.536, 4.412, 7.555], [6.166, 9.904, 1.527], [1.162, 5.065, 0.801], [5.944, 2.822, 6.335], [7.003, 0.365, 7.486], [7.839, 2.947, 0.601]], "Si": [[5.265, 9.598, 4.185], [4.825, 6.453, 3.711], [4.943, 8.468, 6.891], [10.09, 9.294, 3.882], [0.739, 5.058, 7.668], [5.087, 3.864, 5.459], [3.68, 6.561, 1.038], [5.116, 0.967, 1.696], [3.51, 1.787, 9.661], [3.093, 5.916, 6.04], [5.82, 8.315, 1.693], [1.384, 8.682, 0.751], [8.429, 7.311, 2.394], [7.463, 7.168, 7.446], [8.107, 1.056, 4.329], [1.569, 9.946, 8.224], [3.409, 1.716, 4.007], [4.059, 9.215, 9.784], [0.222, 4.939, 2.083], [0.974, 1.755, 4.472], [1.253, 2.426, 8.99], [0.392, 4.8, 4.888], [9.361, 9.631, 0.862], [1.93, 7.064, 3.43], [9.741, 7.063, 9.168], [7.592, 8.43, 5.012], [7.564, 5.371, 4.187], [10.019, 8.82, 6.855], [8.242, 3.084, 2.242], [7.048, 6.471, 10.044], [2.211, 4.449, 10.006], [8.415, 1.854, 9.687], [7.133, 1.874, 6.993]]}}, "structure_relaxed_by_dft": {"cubic_cell_side_angstrom": 10.239, "positions_angstrom": {"Al": [[5.207, 3.932, 2.669], [2.479, 9.439, 5.347], [4.667, 5.448, 8.457], [6.82, 9.59, 8.87], [7.963, 4.542, 8.321], [2.302, 7.469, 8.195], [1.025, 1.932, 1.581], [6.029, 3.255, 10.008]], "N": [[4.528, 5.647, 2.231], [8.187, 0.208, 10.068], [2.254, 7.446, 1.728], [4.91, 9.361, 8.365], [2.343, 1.038, 5.202], [0.727, 0.096, 1.116], [2.341, 8.858, 9.484], [1.003, 5.562, 3.487], [9.914, 0.756, 4.069], [7.499, 2.695, 8.478], [9.255, 8.821, 5.356], [4.454, 0.59, 3.261], [1.61, 8.765, 6.922], [6.223, 5.053, 9.506], [4.292, 9.263, 5.554], [1.403, 8.585, 4.042], [0.96, 6.39, 8.691], [5.294, 8.076, 3.306], [5.288, 2.638, 1.377], [6.888, 7.715, 8.943], [4.067, 0.492, 0.37], [3.875, 6.949, 7.325], [4.258, 3.193, 4.169], [7.122, 7.28, 1.312], [3.454, 5.577, 9.876], [10.056, 8.219, 0.115], [5.857, 5.249, 4.634], [9.118, 8.873, 2.481], [9.952, 3.3, 2.136], [7.545, 1.853, 3.025], [7.822, 7.035, 3.971], [6.55, 7.999, 6.313], [3.301, 6.575, 4.5], [4.603, 7.941, 0.556], [1.401, 5.508, 6.15], [6.971, 9.911, 4.448], [2.296, 1.193, 8.481], [2.234, 2.717, 0.275], [9.126, 7.631, 7.662], [1.716, 3.932, 8.443]], "O": [[8.21, 1.837, 5.772], [8.965, 4.845, 4.858], [7.347, 4.446, 2.769], [7.222, 5.602, 7.13], [0.642, 3.205, 5.063], [10.182, 10.147, 7.918], [10.009, 2.189, 9.512], [1.998, 2.079, 3.066], [4.597, 2.789, 8.998], [4.092, 4.632, 6.605], [8.628, 5.864, 9.621], [9.286, 6.032, 1.904], [9.535, 4.419, 7.558], [6.166, 9.905, 1.533], [1.173, 5.073, 0.812], [5.942, 2.835, 6.339], [6.999, 0.375, 7.476], [7.842, 2.957, 0.585]], "Si": [[5.266, 9.602, 4.188], [4.825, 6.463, 3.715], [4.947, 8.474, 6.894], [10.093, 9.29, 3.879], [0.738, 5.06, 7.672], [5.085, 3.875, 5.459], [3.678, 6.562, 1.041], [5.127, 0.973, 1.7], [3.522, 1.789, 9.677], [3.092, 5.924, 6.039], [5.817, 8.316, 1.693], [1.39, 8.69, 0.756], [8.427, 7.307, 2.402], [7.468, 7.167, 7.451], [8.105, 1.051, 4.319], [1.563, 9.959, 8.23], [3.414, 1.719, 4.018], [4.065, 9.221, 9.791], [0.221, 4.936, 2.086], [0.973, 1.752, 4.477], [1.263, 2.43, 9.002], [0.394, 4.801, 4.893], [9.356, 9.634, 0.864], [1.928, 7.067, 3.432], [9.752, 7.063, 9.176], [7.595, 8.432, 5.015], [7.559, 5.37, 4.204], [10.016, 8.82, 6.858], [8.245, 3.073, 2.234], [7.051, 6.475, 10.051], [2.214, 4.458, 10.011], [8.419, 1.853, 9.673], [7.133, 1.886, 6.983]]}}, "run_times": ["melt and quench on the learned potential PET-MAD-S 1.6 (with VASP's single points, to correct its pressure), 6 runs (99 to 101 atoms): 2,594 to 6,367 s each on 4 vCPUs (AMD EPYC, Intel Xeon).", "r²SCAN+rVV10 relaxation in VASP, 6 runs (99 to 101 atoms): 136 to 320 s each on 16 vCPUs (AMD EPYC, Intel Xeon).", "r²SCAN response to a field in VASP, 4 runs (99 to 101 atoms): 348 to 552 s each on 16 vCPUs (Intel Xeon).", "r²SCAN+rVV10 force constants in VASP, 4 runs (99 to 101 atoms): 296 to 476 s each on 16 vCPUs (AMD EPYC, Intel Xeon).", "r²SCAN+rVV10 elastic constants in VASP, 6 runs (99 to 101 atoms): 461 to 854 s each on 16 vCPUs (AMD EPYC, Intel Xeon).", "HSE06 levels in VASP, 4 runs (99 to 101 atoms): 78 to 122 s each on 16 vCPUs (Intel Xeon).", "r²SCAN optical spectrum in VASP, 4 runs (99 to 101 atoms): 352 to 514 s each on 16 vCPUs (Intel Xeon)."]}